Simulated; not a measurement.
{"formula": "SnP2S6", "space_group": "R3", "property": "the band gap in LAK, TASK, mTASK or HLE17, semilocal stand-ins for a hybrid", "method": {"name": "a meta-GGA made for gaps, starting from the crystal as relaxed in r²SCAN+rVV10", "program": "VASP 6.6.1", "settings": {"functional": "TASK"}, "run_in": "TASK", "in_general": "Each meta-GGA is self-consistent on the ground state's structure and magnetic order, without spin–orbit coupling. Against measured gaps, our mean signed errors for s–p semiconductors and for insulators over 4.5 eV were: TASK +0.1 and −0.5 eV, mTASK +0.4 and +0.5, LAK −0.2 and −2.4, HLE17 −0.3 and −1.7, and r²SCAN −0.6 and −2.5. All were low for oxides with empty d shells, and TASK averaged −0.7 in oxides and fluorides. VASP gives the levels, and our own scripts find the band edges. Any check in GPAW calls Libxc through a wrapper of our own for LAK and HLE17, and makes some of its PAW files afresh."}, "structure": {"cell": {"a": 6.017, "c": 19.484}, "sites": [["Sn", "3a", 0, 0, 0], ["P", "3a", 0, 0, 0.2757], ["P", "3a", 0, 0, 0.3896], ["S", "9b", 0.0122, 0.3393, 0.0845], ["S", "9b", 0.0132, 0.676, 0.9148]], "relaxed_in": "r²SCAN+rVV10", "starting_structure": "a calculated one from the Materials Project"}, "values": {"band_gap_in_TASK_in_eV": 2.05, "excess_of_the_least_direct_gap_over_the_band_gap_in_TASK_in_eV": 0}, "notes_on_the_results": {"notes": ["Band gap in TASK, by VASP, on the structure that r²SCAN+rVV10 gave: 2.05 eV, direct, at a point near k = (0.67, −0.36, 0.01). Here k is in the reciprocal axes of the conventional cell.", "Band gap in r²SCAN+rVV10 itself, by our DFT code in the ground state: 1.56 eV, indirect, from a point near k = (0.68, −0.34, 0.25) to Γ."]}, "run_times": {"this_calculation": ["VASP, TASK ground state and band-edge search (9 atoms, 4×4×4 k-mesh): 2.6 min on 16 vCPUs (AMD EPYC)."]}}